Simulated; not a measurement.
{"formula": "Cu2SiS3", "space_group": "Cc", "property": "elastic stiffness", "method": {"name": "r²SCAN, from the stresses under strains of about 1% with the atoms relaxed, at 0 K", "program": "dft", "known_error": "In our tests of r²SCAN on semiconductors and insulators without moments, the bulk modulus was typically 6% from the measured one (167 crystals), and the shear modulus 4%, mostly too high (57)."}, "notes": ["The constants are the independent ones, in Voigt's notation, with x along a and y in the plane of a and b.", "The first three moduli are a polycrystal's, as Hill's means of Reuss's and Voigt's bounds, and they give the sound speeds and the Debye temperature. The hydrostatic bulk modulus is a single crystal's, in the limit of zero pressure. The minimum conductivity is Cahill's estimate of what vibrations alone would carry in the same solid fully disordered, at high temperature, and isn't the crystal's.", "An elastically stable crystal can still have unstable vibrations.", "The remaining notes are on the crystal's structure and ground state.", "A crystal with this formula and space group has been made, but this one began from another, predicted structure, and needn't have the same arrangement of atoms.", "r²SCAN puts Cu's and Ag's filled d levels too high, so such a compound's gap is typically 0.6 to 1.1 eV too narrow, and can close."], "caution": "The crystal's structure or ground state is in some doubt; see the notes after the results.", "structure": {"cell": {"a": 10.975, "b": 6.319, "c": 7.01, "beta": 120.54}, "sites": [["Cu", "4a", 0, 0.0807, 0], ["Cu", "4a", 0.1671, 0.4139, 0.5263], ["Si", "4a", 0.3163, 0.0831, 0.9914], ["S", "4a", 0.1274, 0.0865, 0.3744], ["S", "4a", 0.2924, 0.4044, 0.9005], ["S", "4a", 0.4456, 0.0746, 0.3682]], "relaxed_in": "r²SCAN", "starting_structure": "a calculated one from the Alexandria database"}, "values": {"bulk_modulus_GPa": 86.8, "shear_modulus_GPa": 38.4, "young_modulus_GPa": 100, "poisson_ratio": 0.31, "elastically_stable": true, "elastic_constants_GPa": {"C11": 140, "C12": 62.9, "C13": 51.3, "C22": 141, "C23": 52.2, "C33": 168, "C44": 32.9, "C55": 30.1, "C66": 39.0, "C15": -2.5, "C25": 0.7, "C35": 0.9, "C46": -1.8}, "density_g_per_cm3": 3.99, "hydrostatic_bulk_modulus_GPa": 86.7, "bulk_modulus_bounds_GPa": [86.7, 86.9], "shear_modulus_bounds_GPa": [37.5, 39.3], "universal_anisotropy_index": 0.23, "bulk_over_shear_modulus": 2.26, "young_moduli_along_x_y_z_GPa": [106, 107, 142], "linear_compressibilities_along_x_y_z_per_TPa": [4.09, 3.98, 3.46], "longitudinal_sound_speed_km_per_s": 5.88, "transverse_sound_speed_km_per_s": 3.1, "mean_sound_speed_km_per_s": 3.47, "debye_temperature_K": 398, "minimum_lattice_thermal_conductivity_W_per_m_K": 1.0}, "measured": ["Measured: density 3.63 g/cm³ (low-temperature).", "Measured: density 3.924 g/cm³ (monoclinic, from X-ray cell)."], "ground_state": {"method": "r²SCAN", "program": "dft", "energy_above_hull_meV_per_atom": 22, "magnetic_order": "none"}, "notes_on_the_results": {"notes": ["The remaining notes are on the crystal's structure and ground state.", "Another structure of this formula, one from the Materials Project in space group Cc too but with its atoms arranged differently, lies 16 meV per atom below the crystal."]}, "run_times": {"this_property": ["r²SCAN relaxation in a fixed cell for the elastic constants, 9 runs (12 atoms, 280 k-points): from 22 s (2 steps) to 69 s (5 steps) on 16 vCPUs (AMD EPYC), summing to 6.9 min."]}}